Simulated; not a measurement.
{"formula": "V4AlC2Sb", "space_group": "P-6m2", "property": "magnetic moments under pressure", "method": {"name": "r²SCAN, from cells of slightly less and more volume with the shape and atoms relaxed, at 0 K", "program": "dft", "known_error": "In our tests of r²SCAN on three strongly magnetic metals, the net moment's fall with pressure was within 12% of the measured one in two of them, but three times too small in YFe₂, and in 29 crystals whose d ln m/d ln V was 1 or more, another meta-GGA found no magnetic order in half, and typically differed by a factor of two in the rest."}, "notes": ["The values leave out spin–orbit coupling."], "caution": "The crystal's structure or ground state is in some doubt; see the notes after the results.", "values": {"log_moment_slope_with_log_volume": 5.84, "hydrostatic_bulk_modulus_GPa": 164}, "structure": {"cell": {"a": 3.035, "c": 12.778}, "sites": [["V", "2g", 0, 0, 0.3293], ["V", "2h", "1/3", "2/3", 0.1654], ["Al", "1a", 0, 0, 0], ["C", "2i", "2/3", "1/3", 0.2472], ["Sb", "1d", "1/3", "2/3", 0.5]], "relaxed_in": "r²SCAN", "starting_structure": "a calculated one from the Open Quantum Materials Database"}, "ground_state": {"method": "r²SCAN", "program": "dft", "energy_above_hull_meV_per_atom": 129, "magnetic_order": "antiferromagnetic", "kind_of_order_is_decided_in_this_method": false}, "notes_on_the_results": {"notes": ["With 2% less and more volume (steps of 0.02 in ln V), and the shape and atoms relaxed, in the same magnetic order, the pressure changes by +3.45 and −3.12 GPa, which is a bulk modulus of 164 GPa. Each 1% of volume changes a by 0.32% and c by 0.36%.", "The integral of the spin density's size, which is 0.22 μB per atom, changes by −11.41% when squeezed and by +11.95% when stretched, so d ln m/d ln V is 5.84.", "The remaining notes are on the crystal's structure and ground state.", "The magnetic order is undecided, since the lowest states are too close to rank with confidence. DFT often gives a metal weak moments that the real one lacks, so this one's may not be real."]}, "run_times": {"this_property": ["r²SCAN relaxation in a fixed cell, 8 runs (16 atoms, 432 k-points, spin-polarised): from 23 s to 2.7 min (both of those: 3 steps) on 16 vCPUs, summing to 7.9 min."]}}